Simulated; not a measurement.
{"formula": "Mn6RuRh", "space_group": "P4/mmm", "property": "magnetocrystalline anisotropy and orbital moments", "method": {"name": "r²SCAN with spin–orbit coupling, in the projected form, by second variation, summed by tetrahedra, without the spins' canting", "program": "dft", "known_error": "On 20 ferromagnetic metals in our tests, given their measured structures and orders, it had the measured easy direction for 16 and the anisotropy constant within a factor of two for 10, but another order can reverse its sign. r²SCAN has no unique form for spins that can tilt. On 60 random magnets with small cells, in the DFT code but with smearing, older PAW data and coarser k-meshes, the spin–orbit part in its multicollinear form, which we trust less, differed from the projected form's by a median of 21%, and had the other sign for 6."}, "notes": ["The anisotropy field is 2K/M, the magnetic hardness is √(K/μ₀M²), and the bound on the energy product is for a coercivity as large as that field.", "The anisotropy is for 0 K, and includes the dipolar energy. We haven't tested the orbital moments against measurements.", "The remaining notes are on the crystal's structure and ground state.", "r²SCAN can give a metal moments that are too large, or that the real one lacks, and can choose the wrong order.", "r²SCAN's large moments on Mn made several metals' volumes over 5% too large in our tests."], "structure": {"cell": {"a": 5.616, "c": 3.549}, "sites": [["Mn", "2e", 0, 0.5, 0.5], ["Mn", "4j", 0.2499, 0.2499, 0], ["Ru", "1b", 0, 0, 0.5], ["Rh", "1d", 0.5, 0.5, 0.5]], "relaxed_in": "r²SCAN", "starting_structure": "a calculated one from the Alexandria database"}, "values": {"anisotropy_constant_MJ_per_m3": 1.13, "anisotropy_energy_meV_per_magnetic_atom": 0.13, "easy_axis": "c", "direction_is_clear_of_the_k_point_error": true, "anisotropy_field_T": 3.3, "magnetic_hardness_parameter": 1.39, "bound_on_the_energy_product_kJ_per_m3": 148, "spin_magnetisation_T": 0.86, "orbital_moments_μB": {"spins along c": {"Mn1": 0.018, "Mn2": 0.013, "Ru": 0.005, "Rh": 0.023}, "spins along a": {"Mn1": 0.01, "Mn2": 0.013, "Ru": 0.004, "Rh": 0.014}}}, "ground_state": {"method": "r²SCAN", "program": "dft", "energy_above_hull_meV_per_atom": 6, "magnetic_order": "ferrimagnetic"}, "notes_on_the_results": {"notes": ["In the calculated order, spins are opposed in all of the Mn1–Mn2 pairs at 2.66 Å and in none of the Mn2–Mn2 pairs at 2.81 Å. An element's sites are numbered as they come in the structure. The real crystal's pattern can be another.", "Spin–orbit coupling is added to the collinear state by second variation. In r²SCAN the spin moments within atomic spheres are Mn1 −3.74, Mn2 3.74, Ru 0.41, Rh 0.34 μB. The magnetic atoms are taken to be those of Mn1 and Mn2.", "The easy axis is c. Spins at right angles to it, along a, cost 0.132 meV per magnetic atom more, so K = 1.13 MJ/m³, to within about 0.05 from the k-points and how they are summed.", "In meV per magnetic atom, the energy along a less that along c is made of +0.193 from spin–orbit coupling in second variation with smearing, +0.006 from removing the smearing and −0.068 from the dipolar fields between the atoms (without a sample's shape). Half the change in each element's spin–orbit energy is Mn +0.076, Ru +0.042, Rh +0.076. That splits what two elements cause together equally between them, and would add up to the first part if second order were exact.", "Orbital moments are means over a site's atoms, projected on orthogonalised (Löwdin) atomic orbitals, in second variation, and positive where parallel to the atom's spin.", "The dipolar part is summed over the spin density of the run without spin–orbit coupling. It leaves out each atom's field on itself, taking an atom to be all the points that lie nearest to it.", "In its projected form, r²SCAN sees the spin density only along the direction that is being tested, so a tilt of the spins away from that direction has no exchange field. Symmetry lets the spins cant when they lie along some of these directions. The projected form leaves out the energy of that canting, which can exceed the whole anisotropy, and reverse its sign.", "The finest k-mesh has 3,456 points. The directions' energies are summed on it by tetrahedra, which have no smearing but converge more slowly with the k-mesh. The density, the spin and orbital moments and the elements' shares have a Gaussian smearing of 0.1 eV. The PAW data and the cutoff, of 528 eV, are the defaults of the DFT code."]}, "run_times": {"this_property": ["r²SCAN single point (8 atoms, 432 k-points, spin-polarised): 25 s on 4 vCPUs (Intel Xeon).", "NumPy and SciPy, dipolar sum over the spin density: 5 s on 4 vCPUs (Intel Xeon).", "r²SCAN single point with force-theorem magnetic anisotropy, continued from the converged state (8 atoms, 432 k-points, 3,456-point k-mesh for the non-self-consistent bands, spin-polarised): 3.3 min on 4 vCPUs (Intel Xeon).", "Together these used 15 vCPU-minutes."]}}